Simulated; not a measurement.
{"formula": "LiHgPO4", "space_group": "P-42_1m", "property": "effective masses", "method": {"name": "r²SCAN without spin–orbit coupling or phonons, as the bare bands' conductivity masses, averaged over each edge's carriers at 300 K", "program": "The DFT code and BoltzTraP2 26.3.1", "known_error": "In our tests against HSE06 with spin–orbit coupling, r²SCAN's mean masses were 8% off for the electrons of 12 semiconductors and 13% off for the holes of nine, which were mostly too light."}, "notes": ["A carrier's mass is the harmonic mean over directions.", "The distance to the next band is the least at one k-point, among the states within 0.1 eV of the edge.", "Spin–orbit coupling on its heavy atoms can change the masses markedly.", "Values are capped at 50 mₑ. A heavier mass is only rough, and the interpolation's noise can make it far too light.", "Coordinates of k are in the reciprocal axes of the conventional cell.", "The remaining notes are on the crystal's structure and ground state.", "The gap in r²SCAN is typically 20 to 30% too narrow, by our tests."], "structure": {"cell": {"a": 4.606, "c": 8.086}, "sites": [["Li", "2a", 0, 0, 0], ["Hg", "2c", 0, 0.5, 0.3363], ["P", "2c", 0, 0.5, 0.7621], ["O", "4e", 0.1836, 0.6836, 0.6396], ["O", "4e", 0.3072, 0.8072, 0.1287]], "relaxed_in": "r²SCAN", "starting_structure": "a measured one from the Crystallography Open Database"}, "values": {"electron_mass_mₑ": 0.42, "electron_masses_by_direction_mₑ": {"in the ab plane": 0.35, "along c": 0.76}, "electron_density_of_states_mass_mₑ": 0.44, "effective_density_of_conduction_states_at_300_K_per_cm3": 7.4e+18, "conduction_bottom_at": "Γ", "distance_to_the_next_conduction_band_eV": 1.28, "hole_mass_mₑ": 1.8, "hole_masses_by_direction_mₑ": {"in the ab plane": 1.2, "along c": "over 50"}, "hole_density_of_states_mass_mₑ": 8.0, "effective_density_of_valence_states_at_300_K_per_cm3": 5.6e+20, "valence_top_at": "near k = (0.43, 0, 0)", "distance_to_the_next_valence_band_eV": 0.0}, "ground_state": {"method": "r²SCAN", "program": "dft", "energy_above_hull_meV_per_atom": 0, "magnetic_order": "none"}, "notes_on_the_results": {"notes": ["Holes, whose edge lies at a point near k = (0.43, 0, 0): 1.20 mₑ in the ab plane and over 93 along c, with a harmonic mean of 1.79. Their density-of-states mass, with all bands and valleys, is 7.96 mₑ. At the edge's own wavevector, the next band lies 0.10 eV lower. Among the states within 0.1 eV of the edge, that vertical distance falls to zero."]}, "run_times": {"this_property": ["r²SCAN single point with band energies, 2 runs (14 atoms, 75 k-points): 7 s (bands at 1 k-point) and 12 s (bands at 40 k-points) on 4 vCPUs (AMD EPYC).", "r²SCAN single point with band energies, 5 runs (14 atoms, 75 k-points): from 7 s (bands at 191 k-points) to 21 s (bands at 320 k-points) on 16 vCPUs (AMD EPYC), summing to 57 s.", "BoltzTraP2, band interpolation and Boltzmann transport (14 atoms, 5 bands, 692 irreducible k-points): 15 s on 4 vCPUs (AMD EPYC).", "Together these used 17 vCPU-minutes."]}}